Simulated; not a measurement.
{"formula": "Sr2La6Cu3TiO16", "space_group": "Cmmm", "property": "magnetic ground state among collinear orders", "method": {"name": "r²SCAN", "program": "dft", "known_error": "On insulators without a U in our tests, it told rightly whether a magnet has a net moment or is an antiferromagnet in 124 of 135, missed measured ordered moments by 0.4 μB on average, and gave an order to 9 of 22 that really have none. Its competing phases and elements may have used any of our builds. Put on one zero, their energies agreed within 0.13 meV per atom in nine of ten, but about one magnetic run in fifty ended in another state."}, "notes": ["The moments are spins alone, and a site's is that within a sphere whose radius is about 0.4 of its atom's shortest bond.", "A label such as Cu1 counts that element's sites, in the structure's order."], "caution": "Some of these results are doubtful; see the notes after them.", "structure": {"cell": {"a": 5.382, "b": 13.106, "c": 10.77}, "sites": [["Sr", "4i", 0, 0.1434, 0], ["La", "4j", 0, 0.1387, 0.5], ["La", "8n", 0, 0.36, 0.2559], ["Cu", "2c", 0.5, 0, 0.5], ["Cu", "4k", 0, 0, 0.2489], ["Ti", "2b", 0.5, 0, 0], ["O", "4i", 0, 0.3424, 0], ["O", "4j", 0, 0.3169, 0.5], ["O", "8n", 0, 0.1854, 0.2592], ["O", "8o", 0.2493, 0, 0.3751], ["O", "8o", 0.2538, 0, 0.1263]], "relaxed_in": "r²SCAN", "starting_structure": "a calculated one from the Materials Project"}, "values": {"magnetic_order": "antiferromagnetic", "kind_of_order_is_decided_in_this_method": true, "net_moment_μB_per_formula_unit": 0.0, "site_moments_μB": {"Cu1": [0.48, -0.48], "Cu2": [0.57, -0.57], "O5": [0.05, -0.05]}, "list_of_orders": [{"order": "the ground state's order (spins opposed in all of the Cu1–Cu2 pairs at 3.82 Å, all of the Cu2–Cu2 pairs at 5.36 Å, none at 5.38 Å, none at 5.41 Å and all of the Cu1–Cu1 pairs at 7.08 Å)", "energy_meV_per_magnetic_atom": -6.8}, {"order": "spins opposed in all of the Cu1–Cu2 pairs at 3.82 Å, all of the Cu2–Cu2 pairs at 5.36 Å, none at 5.38 Å, none at 5.41 Å and none of the Cu1–Cu1 pairs at 7.08 Å", "energy_meV_per_magnetic_atom": -6.8}, {"order": "spins opposed in all of the Cu1–Cu2 pairs at 3.82 Å, none of the Cu2–Cu2 pairs at 5.36 Å, none at 5.38 Å, none at 5.41 Å and all of the Cu1–Cu1 pairs at 7.08 Å", "energy_meV_per_magnetic_atom": -0.4}, {"order": "spins opposed in all of the Cu1–Cu2 pairs at 3.82 Å, none of the Cu2–Cu2 pairs at 5.36 Å, none at 5.38 Å, none at 5.41 Å and none of the Cu1–Cu1 pairs at 7.08 Å", "energy_meV_per_magnetic_atom": 0}]}, "ground_state": {"method": "r²SCAN", "program": "dft", "energy_above_hull_meV_per_atom": 26}, "notes_on_the_results": {"notes": ["By their coarse meshes of k-points, the list's energies can be several meV off.", "Spins are opposed in all of the Cu1–Cu2 pairs at 3.82 Å and in all of the Cu2–Cu2 pairs at 5.36 Å. The pairs that O bridges at over 140° are Cu–O–Cu at 3.82 Å (180°), all opposed.", "This is the lowest state found from 13 collinear starts. The list's distances and energies, per Cu, are from rougher runs with fewer k-points, on the structure relaxed from parallel spins. With the full k-points, and relaxed only where that promised a gain, this state lies 6.6 meV per Cu below the state that parallel spins led to. Relaxing this order promised next to no gain, so its structure is the one to which the parallel start relaxed. Some spins of a parallel start turned over by themselves, so there is no relaxed parallel state to compare with. The list leaves out further states, from +55 up.", "Without a U, the gap in r²SCAN of a compound with moments on an open d shell can be several times too narrow."]}}